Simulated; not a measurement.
{"formula": "YMg4Pd", "space_group": "Pmma", "property": "relaxed structure and formation energy", "method": {"name": "r²SCAN", "program": "dft", "known_error": "On alloys and other crystals with few anions or none in our tests, it missed measured formation enthalpies by 0.05 eV per atom and volumes by 1.5% on average. Its competing phases and elements may have used one too. Put on one zero, their energies agreed within 0.13 meV per atom in nine of ten, but about one magnetic run in fifty ended in another state."}, "notes": ["A learned potential took the relaxation's first steps, and DFT finished it. No distortion of lower symmetry was looked for, except any that an order of spins or orbitals brings, so the crystal may be unstable against one.", "The hull is built from a list of measured and predicted phases of these elements, in the same method. Most of those were relaxed by a learned potential and then loosely by DFT, which in a few left the potential's cell as it was.", "In our tests the cohesive energies of 22 transition metals missed by 0.4 eV per atom on average, and a compound carries its elements' errors in proportion.", "The states at the Fermi level are averaged over about 0.1 eV.", "A label such as Mg1 counts that element's sites, in the structure's order.", "The formation energy is relative to hcp Y (ferromagnetic in r²SCAN, unlike the real metal; the moments lower that metal by about 40 meV per Y atom), hcp Mg and fcc Pd (ferromagnetic in r²SCAN, unlike the real metal; the moments lower that metal by about 10 meV per Pd atom).", "Our list of phases has no other structure of this formula, so none was compared."], "structure": {"cell": {"a": 8.717, "b": 4.164, "c": 7.406}, "sites": [["Y", "2e", 0.25, 0, 0.4044], ["Mg", "2a", 0, 0, 0], ["Mg", "2f", 0.25, 0.5, 0.0497], ["Mg", "4j", 0.0602, 0.5, 0.6948], ["Pd", "2e", 0.25, 0, 0.7943]], "relaxed_in": "r²SCAN", "before_relaxation": {"source": "a calculated one from the Alexandria database", "space_group": "Pmma", "cell": {"a": 8.834, "b": 4.092, "c": 7.496}, "sites": [["Y", "2e", 0.25, 0, 0.4027], ["Mg", "2a", 0, 0, 0], ["Mg", "2f", 0.25, 0.5, 0.0516], ["Mg", "4j", 0.0584, 0.5, 0.6916], ["Pd", "2e", 0.25, 0, 0.7955]]}}, "values": {"formation_energy_eV_per_atom": -0.345, "energy_above_hull_meV_per_atom": 19, "cohesive_energy_eV_per_atom": 2.86, "band_gap_eV": 0.0, "states_at_fermi_level_per_eV_per_atom": 0.52, "unenhanced_sommerfeld_coefficient_mJ_per_K2_per_mol_of_atoms": 1.22, "density_g_per_cm3": 3.61, "volume_Å3_per_atom": 22.4, "magnetic_order": "none", "dimensions_of_bonding": 3, "is_polar": false, "nearest_neighbours_Å": {"Mg–Pd": 2.66, "Y–Pd": 2.89}, "neighbours": {"Y": "1 Pd at 2.89 Å and 12 Mg at 3.35 to 3.70 Å", "Mg1": "2 Pd at 2.66 Å (180° apart), 8 Mg (4 at 3.04 and 4 at 3.12 Å) and 2 Y at 3.70 Å", "Mg2": "2 Pd at 2.81 Å, 8 Mg (4 at 3.04, 2 at 3.11 and 2 at 3.30 Å) and 2 Y at 3.35 Å [distorted cuboctahedron]", "Mg3": "2 Pd at 2.76 Å (98° apart), 6 Mg at 3.07 to 3.31 Å and 4 Y (2 at 3.42 and 2 at 3.49 Å)", "Pd": "8 Mg (2 at 2.66, 4 at 2.76 and 2 at 2.81 Å) and 1 Y at 2.89 Å"}, "lowest_mixture_of_other_formulas": [{"formula": "YMg5Pd", "space_group": "Cmcm", "share_of_atoms": 0.778, "formation_energy_eV_per_atom": -0.316, "structure_is_by_analogy": true}, {"formula": "YMg2Pd", "space_group": "Cmcm", "share_of_atoms": 0.222, "formation_energy_eV_per_atom": -0.532, "structure_is_by_analogy": true}], "energy_above_that_mixture_meV_per_atom": 19}, "notes_on_the_results": {"notes": ["The relaxed crystal is itself among the listed phases, one from Alexandria.", "No lower state came from starting with parallel or opposed spins."]}, "run_times": {"relaxation_and_ground_state": ["The learned potential PET-MAD, first guess at the structure, which DFT may not use (12 atoms): 9 s on 4 vCPUs (Intel Xeon).", "r²SCAN single point, 9 runs (12 atoms): from 12 s (144 k-points, light settings) to 36 s (126 k-points, spin-polarised, light settings) on 4 vCPUs (AMD EPYC), summing to 3.3 min.", "r²SCAN single point, 4 runs (24 atoms, 72 k-points, spin-polarised, light settings): 18 to 22 s each on 16 vCPUs (AMD EPYC), summing to 77 s.", "r²SCAN relaxation (12 atoms, 160 k-points, 5 steps): 13 s on 16 vCPUs (AMD EPYC).", "r²SCAN single point with band energies (12 atoms, 168 k-points, bands at 177 k-points): 12 s on 16 vCPUs (AMD EPYC).", "Together these used 41 vCPU-minutes."]}}